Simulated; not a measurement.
{"formula": "Sr5InGa4", "space_group": "P4/mmm", "property": "magnetic ground state among collinear orders", "method": {"name": "r²SCAN", "program": "dft", "known_error": "On metals with no moment on V to Ni or in an f shell in our tests, it told rightly whether a magnet has a net moment or is an antiferromagnet in 4 of 7, gave moments to 7 of 18 that have no magnetic order, and made weak magnets' moments several times too large. Its competing phases and elements may have used any of our builds. Put on one zero, their energies agreed within 0.13 meV per atom in nine of ten, but about one magnetic run in fifty ended in another state."}, "notes": ["The moments are spins alone, and a site's is that within a sphere whose radius is about 0.4 of its atom's shortest bond.", "A label such as Ga1 counts that element's sites, in the structure's order."], "caution": "Some of these results are doubtful; see the notes after them.", "structure": {"cell": {"a": 3.921, "c": 19.713}, "sites": [["Sr", "1a", 0, 0, 0], ["Sr", "2g", 0, 0, 0.1965], ["Sr", "2g", 0, 0, 0.392], ["In", "1d", 0.5, 0.5, 0.5], ["Ga", "2h", 0.5, 0.5, 0.0986], ["Ga", "2h", 0.5, 0.5, 0.2945]], "relaxed_in": "r²SCAN", "starting_structure": "a calculated one from the Alexandria database"}, "values": {"magnetic_order": "antiferromagnetic", "kind_of_order_is_decided_in_this_method": true, "net_moment_μB_per_formula_unit": 0.0, "site_moments_μB": {"In": [0.24, -0.24], "Ga1": [0.35, -0.35], "Ga2": [0.33, -0.33]}, "list_of_orders": [{"order": "the ground state's order (spins opposed in all of the Ga1–Ga1 pairs at 3.85 Å and all of the In–In pairs at 3.90 Å)", "energy_meV_per_magnetic_atom": -5.6}, {"order": "spins opposed in all of the Ga1–Ga1 pairs at 3.85 Å (no moment on In and 0.2 μB on only half of the Ga)", "energy_meV_per_magnetic_atom": -1.2}, {"order": "no moments", "energy_meV_per_magnetic_atom": 0}]}, "ground_state": {"method": "r²SCAN", "program": "dft", "energy_above_hull_meV_per_atom": 92}, "notes_on_the_results": {"notes": ["By their coarse meshes of k-points, the list's energies can be several meV off.", "Spins are opposed in all of the Ga1–Ga2 pairs at 3.86 Å and in all of the Ga1–Ga1 pairs at 3.89 Å. Only some starts reach its moments, and DFT often gives such a metal moments that the real one lacks, so this one's may not be real.", "This is the lowest state found from 28 collinear starts. The list's distances and energies, per In or Ga atom, are from rougher runs with fewer k-points, on the structure relaxed from parallel spins. With the two compared states relaxed and with the full k-points, this state lies 8.0 meV per In or Ga atom below the state without moments."]}}